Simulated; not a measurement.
{"film": "amorphous In–Ga–Zn oxide (In:Ga:Zn = 1:1:2)", "defect": "one added H", "method": "Plane-wave PAW DFT in VASP 6.6.1, with the potentials In_d, Ga_d_GW, Zn, O and H, at 450 eV, in a periodic amorphous cell of about 72 metal atoms, made self-consistent at the one k-point (¼, ¼, ¼). Each run begins with a rough one in PBEsol, which in a charged cell gives a BRMIX warning, as it starts from neutral atoms. Every run is a single point at a structure that r²SCAN relaxed in our DFT code, in a cell that a learned potential had quenched. A defect's structure is a minimum from a search about one site. It needn't be the lowest there, nor its charge the stable one. The cell has one defect for about 100 O, and a uniform background cancels any charge. Its O are matched to the perfect film's by the least movement, which also names any vacant site, and a distance from the defect is from the nearest of that site and its H. The O K edge is the absorption of X-rays by one O's 1s electron, in the dipole approximation, as the mean of three polarisations. The cell is made self-consistent, without spin, with a whole 1s electron or half of one taken from that O and from the cell, in the meta-GGA r²SCAN or LAK. With that density held, the empty levels are found at four special k-points. A line's energy is its level, plus the cost in total energy of the whole hole in the same functional, plus one constant for each method, which puts crystalline ZnO's highest peak at 537.6 eV, the median of seven published spectra, which span 1.1 eV. Lines are Gaussians, 1 eV wide at half height, and there are no vibrations or excitations of a second electron. Everything is for 528 to 548 eV. The edge is where the cross-section first reaches 0.25 Mb, the mean energy is weighted by it, and a peak is a maximum that stands out by 3% of the highest. An initial-state shift is the depth of r²SCAN's 1s level with no hole, less the mean in the perfect cell. For that, the levels of the half of the atoms that lie furthest from the defect are aligned with the perfect cell's. The O is the hydroxyl's, or at a vacancy the one within 4 Å whose level the vacancy changes most, up or down. It's compared with the O at the same site of the perfect film. A film's spectrum would be the mean over all its O. The initial-state shifts aren't corrected for the charged defect's periodic images or background. In, Ga and Zn count as bonded to O within 2.65, 2.35 and 2.5 Å, and to H within 2.45, 2.2 and 2.25, and H to O within 1.3.", "film's_making": "The film is modelled by 8 cubic, periodic and stoichiometric cells of 162 atoms, with no surface and no hydrogen of their own. A learned potential cooled each from a melt, at 30 K/ps from 1,900 to 700 K, at no pressure. Most compositions were cooled more slowly, but those like this one then tend to crystallise. r²SCAN relaxed the cells to zero pressure, though a cube keeps a shear stress of about 1 GPa, and aged them: it put a vacancy (neutral, and +2) or a proton at each O, or a hydride beside each metal atom, relaxed, undid that and relaxed again, and kept any form that was over 0.04 eV lower with no O–O or metal–metal bond. A wider search can still find lower ones. A sputtered or ALD film isn't made so, and its structure may differ.", "known_errors": "At three sites in r²SCAN with a whole hole, a 3×3×3 mesh in place of the four k-points changed the cross-section by 1% on average, and moved the edge and peaks by at most 0.1 eV, though a faint peak can come or go. No larger cell was tried, and no second code has repeated a spectrum.", "lab_check": "Six measured peaks of crystalline β-Ga₂O₃, In₂O₃ and Mg(OH)₂ were compared with our nearest ones. On the scale that we had fixed beforehand, from the highest peaks of ZnO and MgO, r²SCAN's with a whole hole were 1.0 eV off on average, or 30% of the peaks' spacing, which misses our bar of 15%. That matched different peaks of MgO, so after seeing the spectra we set the scale here on ZnO alone. On it the miss is 0.5 eV (15%) with a whole hole in either functional, which is no fresh test. Half a hole does as well on the oxides, but gives no separate first peak in the hydroxide. The heights weren't checked, and we found no measured spectrum of a film like these or of a defect.", "series": "O K edges: added H atoms in amorphous In–Ga–Zn oxide (In:Ga:Zn = 1:1:2)", "cell": {"name": "cell 5, site 81", "atoms_with_no_defect": "In18 Ga18 Zn36 O90", "side_Å": 12.83, "film's_density_g/cm³": 5.67}, "charge": "+1", "hydrogen_is": "a hydroxyl", "atoms_within_4_Å_of_the_defect_or_described_below,_by_their_numbers_in_this_cell,_xyz_in_Å": "H 162: 0.00 0.00 0.00; O 160: 0.09 0.90 -0.34; Zn 55: -1.62 1.41 -1.36; Zn 65: 1.80 1.22 -1.43; In 8: 0.35 2.21 1.62; O 161: 0.79 0.52 2.64; Zn 58: 0.57 -2.79 0.00; O 157: 1.15 -2.10 -1.67; Zn 54: 0.09 -0.94 -2.78; O 135: -1.67 -0.16 -2.62; O 94: 2.35 -2.03 0.88; O 117: -1.13 -2.99 0.88; Zn 38: 2.87 -1.41 -1.00; O 86: 2.11 2.57 0.52; Zn 70: 2.31 -0.77 2.38; O 144: 1.08 0.66 -3.29; O 81: 3.44 0.41 -0.68; O 142: -3.19 1.50 -0.30; O 116: -1.13 3.42 0.73; O 108: -1.09 3.12 -2.22", "O": "atom 160", "is": "a hydroxyl's O", "neighbours_(and_how_many_O_each_metal_has)": "Zn at 2.05 Å (5 O), Zn at 2.06 Å (4 O), In at 2.37 Å (5 O); H at 0.966 Å", "from_the_defect_Å": 0.97, "in_the_perfect_film": "Zn at 1.90 Å (4 O), Zn at 1.93 Å (4 O), In at 2.14 Å (5 O)", "moved_from_there_Å": 0.09, "initial-state_shift_in_r²SCAN_eV": 1.07, "of_which_the_change_from_the_perfect_film_eV": 1.82, "absorption_in_the_perfect_film": {"cross-section_in_Mb_at_every_0.5_eV_from_528_eV": {"r²SCAN, whole hole": "0.00 0.00 0.00 0.00 0.02 0.07 0.18 0.37 0.50 0.56 0.64 0.72 0.79 0.81 0.70 0.70 0.79 0.89 0.95 0.91 0.85 0.69 0.52 0.44 0.42 0.41 0.39 0.35 0.36 0.38 0.37 0.38 0.38 0.35 0.32 0.30 0.29 0.29 0.33 0.35 0.37", "r²SCAN, half a hole": "0.00 0.00 0.00 0.02 0.06 0.13 0.25 0.39 0.47 0.56 0.67 0.72 0.78 0.73 0.70 0.78 0.88 0.98 1.09 1.18 1.13 0.92 0.74 0.64 0.58 0.55 0.49 0.45 0.46 0.45 0.46 0.47 0.44 0.40 0.36 0.33 0.32 0.36 0.38 0.38 0.41", "LAK, whole hole": "0.00 0.00 0.00 0.00 0.02 0.08 0.22 0.40 0.50 0.57 0.67 0.75 0.78 0.76 0.68 0.71 0.79 0.88 0.92 0.87 0.78 0.61 0.47 0.43 0.41 0.40 0.38 0.36 0.37 0.38 0.35 0.36 0.36 0.34 0.31 0.29 0.28 0.29 0.33 0.34 0.36"}, "peaks_in_eV_(and_Mb)": {"r²SCAN, whole hole": "534.3 (0.82), 537.0 (0.95), 543.8 (0.38)", "r²SCAN, half a hole": "534.0 (0.78), 537.6 (1.19)", "LAK, whole hole": "534.1 (0.79), 536.9 (0.92)"}, "edge_eV": {"r²SCAN, whole hole": 531.2, "r²SCAN, half a hole": 530.99, "LAK, whole hole": 531.08}, "mean_energy_eV": {"r²SCAN, whole hole": 538.22, "r²SCAN, half a hole": 538.41, "LAK, whole hole": 538.13}}, "absorption_with_the_defect": {"cross-section_in_Mb_at_every_0.5_eV_from_528_eV": {"r²SCAN, whole hole": "0.00 0.00 0.00 0.00 0.00 0.00 0.00 0.00 0.02 0.11 0.25 0.49 0.83 1.03 1.04 0.97 0.89 0.81 0.81 0.80 0.89 1.00 1.03 0.98 0.86 0.77 0.64 0.55 0.52 0.46 0.41 0.40 0.41 0.40 0.36 0.31 0.34 0.38 0.37 0.33 0.29", "r²SCAN, half a hole": "0.00 0.00 0.00 0.00 0.00 0.00 0.00 0.00 0.02 0.05 0.12 0.26 0.46 0.67 0.84 0.89 0.86 0.80 0.76 0.79 0.94 1.07 1.21 1.24 1.17 1.04 0.86 0.80 0.75 0.64 0.59 0.59 0.58 0.52 0.43 0.41 0.45 0.46 0.43 0.36 0.32", "LAK, whole hole": "0.00 0.00 0.00 0.00 0.00 0.00 0.00 0.00 0.04 0.19 0.38 0.59 0.85 0.98 0.97 0.90 0.85 0.77 0.78 0.78 0.87 0.99 0.98 0.94 0.84 0.75 0.63 0.54 0.50 0.44 0.39 0.39 0.40 0.39 0.37 0.32 0.32 0.36 0.36 0.33 0.29"}, "peaks_in_eV_(and_Mb)": {"r²SCAN, whole hole": "534.7 (1.05), 539.0 (1.03), 546.6 (0.38)", "r²SCAN, half a hole": "535.5 (0.89), 539.3 (1.25), 546.3 (0.46)", "LAK, whole hole": "534.7 (0.99), 538.7 (0.99), 546.7 (0.36)"}, "edge_eV": {"r²SCAN, whole hole": 532.99, "r²SCAN, half a hole": 533.46, "LAK, whole hole": 532.64}, "mean_energy_eV": {"r²SCAN, whole hole": 539.12, "r²SCAN, half a hole": 539.9, "LAK, whole hole": 539.03}}, "change_from_the_perfect_film_eV": {"edge": {"r²SCAN, whole hole": 1.79, "r²SCAN, half a hole": 2.48, "LAK, whole hole": 1.56}, "mean energy": {"r²SCAN, whole hole": 0.9, "r²SCAN, half a hole": 1.5, "LAK, whole hole": 0.89}}, "run_times": ["r²SCAN ground state, with core levels and field gradients, in VASP, 2 runs (162 to 163 atoms): 493 to 559 s each on 16 vCPUs (AMD EPYC, Intel Xeon).", "r²SCAN single point with a core hole, and its absorption at that density, in VASP, 2 runs (162 to 163 atoms): 1,296 to 1,819 s each on 16 vCPUs (AMD EPYC).", "r²SCAN single point with half a core hole, and its absorption at that density, in VASP, 2 runs (162 to 163 atoms): 2,113 to 2,423 s each on 16 vCPUs (AMD EPYC).", "LAK single point with a core hole, and its absorption at that density, in VASP, 2 runs (162 to 163 atoms): 1,767 to 2,760 s each on 16 vCPUs (AMD EPYC).", "LAK ground state, with core levels and field gradients, in VASP, 2 runs (162 to 163 atoms): 755 to 1,036 s each on 16 vCPUs (AMD EPYC)."]}